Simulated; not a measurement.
{"formula": "C20H26FNO2", "space_group": "P1", "property": "Bader charges", "method": {"name": "r²SCAN+rVV10, with Bader's analysis of the density", "program": "our DFT code", "known_error": "In our tests on over 100 crystals, our DFT code's and VASP's mean charges of an element differed by 0.01 e in the median, and by about 0.3 e at most, in perchlorates, where our DFT code's match a calculation with all the electrons."}, "notes": ["Sites are numbered by element in the order of the structure's list, and are given only where an element's atoms differ by 0.05 e or more.", "A Bader charge is not an oxidation state: in a salt it's usually smaller, and in an alloy it also counts how the atoms share the space.", "Our own script averages the atoms' charges, and gives any maximum of the density on a bond between two like atoms of a non-metal or metalloid to those atoms.", "The remaining notes are on the crystal's structure and ground state.", "In a crystal of molecules, the gap in r²SCAN+rVV10 was typically 35 to 45% narrower than by G₀W₀ in our tests."], "structure": {"cell": {"a": 6.221, "b": 8.515, "c": 9.247, "alpha": 111.9, "beta": 103.56, "gamma": 96.55}, "sites": [["C", "1a", 0, 0, 0], ["C", "1a", 0.0094, 0.4787, 0.9055], ["C", "1a", 0.0003, 0.044, 0.2839], ["C", "1a", 0.0508, 0.2928, 0.8679], ["C", "1a", 0.2824, 0.807, 0.5277], ["C", "1a", 0.4408, 0.41, 0.2796], ["C", "1a", 0.4894, 0.4005, 0.555], ["C", "1a", 0.5105, 0.9368, 0.6158], ["C", "1a", 0.5091, 0.9635, 0.899], ["C", "1a", 0.5851, 0.4331, 0.4439], ["C", "1a", 0.6226, 0.4208, 0.707], ["C", "1a", 0.6513, 0.92, 0.4982], ["C", "1a", 0.6345, 0.9144, 0.7697], ["C", "1a", 0.6323, 0.9523, 0.0569], ["C", "1a", 0.8207, 0.4903, 0.4906], ["C", "1a", 0.857, 0.4745, 0.7494], ["C", "1a", 0.8814, 0.0122, 0.8428], ["C", "1a", 0.8763, 0.059, 0.1286], ["C", "1a", 0.9123, 0.5345, 0.0415], ["C", "1a", 0.9563, 0.5104, 0.6416], ["H", "1a", 0.0093, 0.8639, 0.9699], ["H", "1a", -0.0309, 0.9086, 0.267], ["H", "1a", 0.1386, 0.5546, 0.6763], ["H", "1a", 0.1836, 0.0915, 0.3174], ["H", "1a", 0.1749, 0.0751, 0.047], ["H", "1a", 0.2001, 0.815, 0.4137], ["H", "1a", 0.1654, 0.8293, 0.6009], ["H", "1a", 0.2612, 0.3678, 0.2637], ["H", "1a", 0.3053, 0.6742, 0.498], ["H", "1a", 0.307, 0.3578, 0.5224], ["H", "1a", 0.3395, 0.879, 0.8483], ["H", "1a", 0.4875, 0.3141, 0.1816], ["H", "1a", 0.4774, 0.0677, 0.6563], ["H", "1a", 0.4659, 0.5306, 0.2631], ["H", "1a", 0.485, 0.0955, 0.9245], ["H", "1a", 0.5425, 0.3934, 0.7899], ["H", "1a", 0.5516, 0.924, 0.3859], ["H", "1a", 0.5395, 0.9958, 0.1466], ["H", "1a", 0.6421, 0.7768, 0.7326], ["H", "1a", 0.707, 0.7973, 0.464], ["H", "1a", 0.6354, 0.8167, 0.0342], ["H", "1a", 0.8026, 0.025, 0.5498], ["H", "1a", 0.8978, 0.5202, 0.4074], ["H", "1a", 0.8717, 0.1958, 0.1571], ["H", "1a", 0.9424, 0.1177, 0.3866], ["H", "1a", 0.9758, 0.9721, 0.7547], ["O", "1a", 0.2112, 0.2499, 0.8251], ["O", "1a", 0.8814, 0.1974, 0.8816], ["N", "1a", 0.8381, 0.5785, 0.1496], ["F", "1a", 0.218, 0.5895, 0.9534]], "relaxed_in": "r²SCAN+rVV10", "starting_structure": "a measured one from the Crystallography Open Database"}, "values": {"mean_charges_e": {"C": 0.19, "H": 0.02, "O": -1.18, "N": -1.23, "F": -0.65}, "charges_of_unlike_sites_e": {"C1": 0.02, "C2": 0.68, "C3": -0.03, "C4": 1.75, "C5": -0.02, "C6": -0.02, "C7": -0.04, "C8": 0.07, "C9": 0.01, "C10": -0.01, "C11": -0.04, "C12": -0.02, "C13": 0.04, "C14": 0.02, "C15": -0.04, "C16": -0.06, "C17": 0.37, "C18": 0.06, "C19": 0.99, "C20": -0.04, "H1": 0.01, "H2": 0.02, "H3": 0.07, "H4": -0.01, "H5": 0.01, "H6": 0.02, "H7": -0.01, "H8": 0.01, "H9": -0.01, "H10": 0.06, "H11": 0.0, "H12": 0.03, "H13": 0.01, "H14": 0.06, "H15": 0.02, "H16": 0.1, "H17": 0.01, "H18": -0.01, "H19": 0.01, "H20": 0.01, "H21": 0.0, "H22": -0.01, "H23": 0.08, "H24": -0.01, "H25": 0.01, "H26": 0.06, "O1": -1.21, "O2": -1.15}, "mean_basin_volumes_Å3": {"C": 8.9, "H": 6.7, "O": 15.7, "N": 23.1, "F": 16.1}}, "ground_state": {"method": "r²SCAN+rVV10", "program": "our DFT code", "energy_above_hull_meV_per_atom": 165, "magnetic_order": "none"}, "notes_on_the_results": {"notes": ["The remaining notes are on the crystal's structure and ground state.", "Its volume ends 8% smaller than in the measured structure from which it began. The calculation leaves out thermal and zero-point expansion."]}, "run_times": {"this_property": ["Our DFT code, r²SCAN+rVV10 single point with Bader charges (50 atoms, 96 k-points): 44 s on 16 vCPUs (AMD EPYC)."]}}